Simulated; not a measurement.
{"formula": "KLiTiTe3", "space_group": "P2_1/m", "property": "electric field gradients and quadrupole couplings", "method": {"name": "r²SCAN+rVV10", "program": "dft", "known_error": "In our tests on 74 crystals, 83 quadrupole couplings of various elements lay typically 10% from the measured ones, and within 25% four times in five, though small ones can be far off."}, "notes": ["The gradients are for atoms at rest. Vzz is the tensor's principal value of largest size. A coupling is the size of eQVzz/h, for the isotope's tabulated quadrupole moment Q (Stone, IAEA, INDC(NDS)-0833, 2021). A site's number counts its element's sites in the structure's order.", "Spin–orbit coupling is left out, which can move the gradients at and beside Te. In our tests it moved some heavy elements' by next to nothing, and Bi's in Bi₂Se₃ by over half.", "The remaining notes are on the crystal's structure and ground state.", "With spin–orbit coupling a gap in r²SCAN+rVV10 is usually too narrow, so it needn't be nearer the real one than the gap without."], "caution": "The crystal's structure or ground state is in some doubt; see the notes after the results.", "values": {"sites": {"K": {"Vzz_1e21_V_per_m2": -0.61, "asymmetry": 0.1, "isotope": "39K", "quadrupole_coupling_size_MHz": 0.89, "highest_NQR_line_MHz": 0.446}, "Li": {"Vzz_1e21_V_per_m2": -0.03, "asymmetry": 0.01, "isotope": "7Li", "quadrupole_coupling_size_MHz": 0.029, "highest_NQR_line_MHz": 0.014}, "Ti": {"Vzz_1e21_V_per_m2": -1.46, "asymmetry": 0.28, "Vzz_axis": "at 15° to its shortest bond (to Te)", "isotope": "49Ti", "quadrupole_coupling_size_MHz": 8.72, "highest_NQR_line_MHz": 1.85}, "Te1": {"Vzz_1e21_V_per_m2": 5.47, "asymmetry": 0.7}, "Te2": {"Vzz_1e21_V_per_m2": 6.42, "asymmetry": 0.33}, "Te3": {"Vzz_1e21_V_per_m2": -8.93, "asymmetry": 0.45}}}, "structure": {"cell": {"a": 8.458, "b": 4.083, "c": 10.691, "beta": 110.24}, "sites": [["K", "2e", 0.2288, 0.25, 0.1973], ["Li", "2e", 0.429, 0.25, 0.8971], ["Ti", "2e", 0.8067, 0.25, 0.3387], ["Te", "2e", 0.4093, 0.25, 0.6413], ["Te", "2e", 0.7635, 0.25, 0.0736], ["Te", "2e", 0.9469, 0.25, 0.6212]], "relaxed_in": "r²SCAN+rVV10", "starting_structure": "a calculated one from the Alexandria database"}, "ground_state": {"method": "r²SCAN+rVV10", "program": "dft", "energy_above_hull_meV_per_atom": 27, "magnetic_order": "none"}, "notes_on_the_results": {"notes": ["The remaining notes are on the crystal's structure and ground state.", "In r²SCAN+rVV10, a gap as narrow as this crystal's is often half the real one, or less.", "Spin–orbit coupling takes the ground state's density of states at the Fermi level from 0.00 to 0.06 per eV per atom."]}, "run_times": {"this_property": ["r²SCAN+rVV10 single point with electric field gradients (12 atoms, 120 k-points): 16 s on 16 vCPUs (Intel Xeon)."]}}